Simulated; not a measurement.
{"formula": "NH4Cl", "space_group": "P-43m", "property": "cell", "units": {"volume": "Å³ per atom", "a": "Å"}, "notes": ["A calculated cell leaves out zero-point and thermal expansion, unless its method names them.", "The starting structure is a calculated one from the Materials Project, with 6 atoms in the primitive cell.", "At room temperature it is cubic, with its NH₄ ions in two orientations at random. This is the cubic form that it takes when cold, in which they all have the same.", "A method without structure_from relaxed the crystal itself. Its time sums all of its runs on this crystal, with any search of magnetic orders. A method with structure_from starts from that ground state, whose runs its time leaves out, and so does one with relaxed_again_from, which then relaxes the crystal by its own method. Runs on elements and free atoms, which many crystals share, are mostly left out too. Machines differ, so like runs' times can differ severalfold. K-points are counted before symmetry."], "calculated": {"the local density approximation": [{"method": "LDA", "program": "our DFT code", "values": {"volume": 8.48, "a": 3.705}, "vCPU_hours": 0.023, "longest_run": "Our DFT code, LDA single point (6 atoms, 256 k-points, spin-polarised): 5 s on 4 vCPUs (Intel Xeon)"}], "GGAs": [{"method": "AM05", "program": "VASP 6.6.1", "values": {"volume": 9.43, "a": 3.839}}, {"method": "BLYP", "program": "our DFT code", "values": {"volume": 10.36, "a": 3.961}, "vCPU_hours": 0.022, "longest_run": "Our DFT code, BLYP single point (6 atoms, 256 k-points, spin-polarised): 5 s on 4 vCPUs (Intel Xeon)"}, {"method": "PBE", "program": "our DFT code", "values": {"volume": 9.77, "a": 3.884}, "vCPU_hours": 0.028, "longest_run": "Our DFT code, PBE relaxation (6 atoms, 256 k-points, 6 steps): 7 s on 4 vCPUs (Intel Xeon)"}, {"method": "PBEsol", "program": "our DFT code", "values": {"volume": 9.02, "a": 3.783}, "vCPU_hours": 0.029, "longest_run": "Our DFT code, PBEsol single point (6 atoms, 256 k-points, spin-polarised): 6 s on 4 vCPUs (Intel Xeon)"}, {"method": "revPBE", "program": "our DFT code", "values": {"volume": 10.54, "a": 3.984}, "vCPU_hours": 0.028, "longest_run": "Our DFT code, revPBE single point (6 atoms, 256 k-points, spin-polarised): 6 s on 4 vCPUs (Intel Xeon)"}, {"method": "RPBE", "program": "our DFT code", "values": {"volume": 10.77, "a": 4.013}, "vCPU_hours": 0.021, "longest_run": "Our DFT code, RPBE single point (6 atoms, 256 k-points, spin-polarised): 5 s on 4 vCPUs (Intel Xeon)"}], "GGAs with dispersion forces": [{"method": "BEEF-vdW", "program": "VASP 6.6.1", "values": {"volume": 10.27, "a": 3.95}}, {"method": "optB86b-vdW", "program": "VASP 6.6.1", "values": {"volume": 9.24, "a": 3.813}}, {"method": "optB88-vdW", "program": "VASP 6.6.1", "values": {"volume": 9.31, "a": 3.822}}, {"method": "PBE+D3", "program": "our DFT code", "values": {"volume": 9.21, "a": 3.809}, "vCPU_hours": 0.021, "longest_run": "Our DFT code, PBE+D3 single point (6 atoms, 256 k-points, spin-polarised): 5 s on 4 vCPUs (Intel Xeon)"}, {"method": "rev-vdW-DF2", "program": "VASP 6.6.1", "values": {"volume": 9.29, "a": 3.82}}, {"method": "revPBE+D3", "program": "our DFT code", "values": {"volume": 9.15, "a": 3.8}, "vCPU_hours": 0.024, "longest_run": "Our DFT code, revPBE+D3 single point (6 atoms, 256 k-points, spin-polarised): 5 s on 4 vCPUs (Intel Xeon)"}, {"method": "rVV10", "program": "VASP 6.6.1", "values": {"volume": 9.3, "a": 3.821}}, {"method": "vdW-DF-cx", "program": "VASP 6.6.1", "values": {"volume": 9.21, "a": 3.808}}, {"method": "vdW-DF2", "program": "VASP 6.6.1", "values": {"volume": 9.99, "a": 3.913}}, {"method": "vdW-DF3-opt2", "program": "VASP 6.6.1", "values": {"volume": 9.16, "a": 3.801}}], "meta-GGAs": [{"method": "LAK", "program": "VASP 6.6.1", "values": {"volume": 9.34, "a": 3.827}}, {"method": "MS2", "program": "VASP 6.6.1", "values": {"volume": 9.43, "a": 3.839}}, {"method": "revTPSS", "program": "VASP 6.6.1", "values": {"volume": 9.62, "a": 3.864}}, {"method": "r²SCAN", "program": "our DFT code", "values": {"volume": 9.38, "a": 3.832}, "vCPU_hours": 0.028, "longest_run": "Our DFT code, r²SCAN single point (6 atoms, 256 k-points, spin-polarised): 6 s on 4 vCPUs (Intel Xeon)"}, {"method": "r²SCAN", "program": "VASP 6.6.1", "values": {"volume": 9.35, "a": 3.829}}, {"method": "r²SCAN+D3", "program": "our DFT code", "values": {"volume": 9.16, "a": 3.803}, "vCPU_hours": 0.029, "longest_run": "Our DFT code, r²SCAN+D3 single point (6 atoms, 256 k-points, spin-polarised): 6 s on 4 vCPUs (Intel Xeon)"}, {"method": "r²SCAN+D4", "program": "our DFT code", "values": {"volume": 9.22, "a": 3.81}, "vCPU_hours": 0.024, "longest_run": "Our DFT code, r²SCAN+D4 single point (6 atoms, 256 k-points, spin-polarised): 7 s on 4 vCPUs (Intel Xeon)"}, {"method": "r²SCAN+rVV10", "program": "our DFT code", "values": {"volume": 9.13, "a": 3.798}, "vCPU_hours": 0.026, "longest_run": "Our DFT code, r²SCAN+rVV10 relaxation (6 atoms, 256 k-points, 7 steps): 8 s on 4 vCPUs (Intel Xeon)"}, {"method": "SCAN", "program": "VASP 6.6.1", "values": {"volume": 9.23, "a": 3.811}}], "hybrid functionals": [{"method": "B3LYP", "program": "our DFT code", "values": {"volume": 10.07, "a": 3.924}, "vCPU_hours": 0.11, "longest_run": "Our DFT code, B3LYP relaxation (6 atoms, 54 k-points, 6 steps): 13 s on 16 vCPUs (Intel Xeon)"}, {"method": "HSE06+D3", "program": "our DFT code", "values": {"volume": 9.21, "a": 3.808}, "vCPU_hours": 0.13, "longest_run": "Our DFT code, HSE06+D3 relaxation (6 atoms, 54 k-points, 6 steps): 15 s on 16 vCPUs (Intel Xeon)"}, {"method": "HSEsol", "program": "our DFT code", "values": {"volume": 9.08, "a": 3.791}, "vCPU_hours": 0.11, "longest_run": "Our DFT code, HSEsol relaxation (6 atoms, 54 k-points, 4 steps): 12 s on 16 vCPUs (Intel Xeon)"}, {"method": "PBE0", "program": "our DFT code", "values": {"volume": 9.6, "a": 3.862}, "vCPU_hours": 0.11, "longest_run": "Our DFT code, PBE0 single point with band energies (6 atoms, 5×5×5 k-mesh, bands at 1 k-point): 10 s on 16 vCPUs (AMD EPYC)"}, {"method": "r²SCAN0", "program": "our DFT code", "values": {"volume": 9.36, "a": 3.83}, "vCPU_hours": 0.09, "longest_run": "Our DFT code, r²SCAN0 relaxation (6 atoms, 54 k-points, 4 steps): 10 s on 16 vCPUs (Intel Xeon)"}, {"method": "r²SCANh", "program": "our DFT code", "values": {"volume": 9.37, "a": 3.831}, "vCPU_hours": 0.076, "longest_run": "Our DFT code, r²SCAN single point (6 atoms, 256 k-points, spin-polarised): 6 s on 4 vCPUs (Intel Xeon)"}]}, "without_a_value": [{"methods": ["OFR2 in VASP"], "why": "Our set-up doesn't run it."}]}